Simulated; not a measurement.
{"formula": "Ac2O3", "space_group": "P-3m1", "property": "Seebeck coefficient against doping and temperature", "of": {"carriers": "holes"}, "method": {"name": "Boltzmann equation at a constant relaxation time, on r²SCAN's bands with spin–orbit coupling", "program": "The DFT code and BoltzTraP2 26.3.1", "known_error": "In our only tests with gaps over 1 eV in r²SCAN, on three oxides and TiCoSb, whose gaps reach 2.2 eV, it fell short of all 14 measured coefficients, typically by a third."}, "notes": ["BoltzTraP2 interpolated the bands from 231 k-points that symmetry leaves distinct, and misses further points near the edges by about 1 meV.", "Each mass is that of one parabolic band with as many holes and the same conductivity or Seebeck coefficient.", "The values without an axis are for grains of all orientations side by side.", "While one sign of carrier conducts, the coefficient depends on how the relaxation time changes with energy, and not on its length. The second set of values has scattering in proportion to the density of states, which in doped crystals missed measurements by more, nearly always falling short, and sometimes had the wrong sign.", "Doping only moves the Fermi level in the static crystal's bands, which is crude at 10²¹ per cm³. Phonon drag and polarons are left out, and whether the crystal can be so doped or so heated isn't calculated.", "The remaining notes are on the crystal's structure and ground state.", "The gap in r²SCAN is typically 20 to 30% too narrow, by our tests.", "With spin–orbit coupling a gap in r²SCAN is usually too narrow, so it needn't be nearer the real one than the gap without."], "caution": "Some of these results are doubtful; see the notes after them.", "structure": {"cell": {"a": 4.095, "c": 6.315}, "sites": [["Ac", "2d", "1/3", "2/3", 0.2453], ["O", "1a", 0, 0, 0], ["O", "2d", "1/3", "2/3", 0.6445]], "relaxed_in": "r²SCAN", "starting_structure": "a measured one from the Crystallography Open Database"}, "values": {"net_doping_per_cm3": [1e+18, 1e+19, 1e+20, 1e+21], "seebeck_coefficient_microvolt_per_K": {"300 K": [742, 544, 347, 159], "600 K": [813, 614, 416, 220], "900 K": [848, 650, 452, 254]}, "seebeck_coefficient_with_scattering_by_density_of_states_microvolt_per_K": {"300 K": [682, 484, 290, 122], "600 K": [779, 581, 383, 192], "900 K": [821, 623, 424, 228]}, "seebeck_coefficient_by_axis_microvolt_per_K": {"a": {"300 K": [739, 541, 344, 157], "600 K": [813, 615, 417, 221], "900 K": [849, 650, 452, 254]}, "c": {"300 K": [750, 552, 354, 163], "600 K": [812, 614, 415, 218], "900 K": [848, 650, 451, 254]}}, "conductivity_over_relaxation_time_1e18_per_ohm_m_s": {"300 K": [0.013, 0.13, 1.3, 12], "600 K": [0.0095, 0.095, 0.95, 8.9], "900 K": [0.0075, 0.075, 0.75, 7.1]}, "conductivity_over_relaxation_time_by_axis_1e18_per_ohm_m_s": {"a": {"300 K": [0.014, 0.13, 1.3, 12], "600 K": [0.0097, 0.097, 0.96, 9.0], "900 K": [0.0076, 0.076, 0.76, 7.3]}, "c": {"300 K": [0.012, 0.12, 1.2, 11], "600 K": [0.0092, 0.092, 0.92, 8.6], "900 K": [0.0072, 0.072, 0.72, 6.8]}}, "fermi_level_below_the_valence_band_top_eV": {"300 K": [-0.16, -0.1, -0.04, 0.03], "600 K": [-0.38, -0.26, -0.14, -0.02], "900 K": [-0.62, -0.44, -0.26, -0.08]}, "conductivity_mass_in_electron_masses": {"300 K": [2.1, 2.1, 2.2, 2.4], "600 K": [3.0, 3.0, 3.0, 3.2], "900 K": [3.8, 3.8, 3.8, 4.0]}, "seebeck_mass_in_electron_masses": {"300 K": [6.9, 6.9, 6.9, 6.6], "600 K": [5.9, 5.9, 5.9, 5.7], "900 K": [5.2, 5.2, 5.2, 5.0]}, "highest_power_factor_over_relaxation_time_1e10_W_per_m_K2_s": {"300 K": 29, "600 K": 43, "900 K": 46}, "doping_at_that_power_factor_per_cm3": {"300 K": 8e+20, "600 K": 1e+21, "900 K": 1e+21}, "seebeck_coefficient_at_that_power_factor_microvolt_per_K": {"300 K": 174, "600 K": 220, "900 K": 254}, "gap_of_these_bands_eV": 3.97}, "ground_state": {"method": "r²SCAN", "program": "dft", "energy_above_hull_meV_per_atom": 0, "magnetic_order": "none"}, "notes_on_the_results": {"notes": ["The bands have a gap of 3.97 eV, against a gap of 4.08 eV without spin–orbit coupling. r²SCAN puts empty f bands too low and filled ones too high, so these results would be unreliable if the narrow f bands of Ac lay near a band edge, which this calculation doesn't tell.", "Within 0.3 eV of their top, the valence bands have maxima at a point near k = (0.27, 0.26, 0.5) (6 valleys), at L (3 valleys, 0.02 eV lower), at K (2 valleys, 0.05 eV lower) and at a point near k = (0.4, 0.2, 0.5) (6 valleys, 0.13 eV lower). Here k is in the reciprocal axes of the conventional cell. Valleys with a barrier of under 15 meV between them count as one.", "The highest power factor is sought among the dopings of 10¹⁷ to 10²¹ per cm³ that give the coefficient the carriers' own sign, and leave the Fermi level within 0.5 eV of the gap. At 600 and 900 K it is still rising at one of those limits."]}, "run_times": {"this_property": ["r²SCAN+SOC single point with band energies, 2 runs (5 atoms, 144 k-points): 32 s (bands at 28 k-points) and 34 s (bands at 54 k-points) on 4 vCPUs (AMD EPYC).", "r²SCAN+SOC single point with band energies (5 atoms, 144 k-points, bands at 185 k-points): 29 s on 16 vCPUs (AMD EPYC).", "BoltzTraP2, band interpolation and Boltzmann transport (5 atoms, 6 bands, 231 irreducible k-points): 6 s on 4 vCPUs (AMD EPYC).", "BoltzTraP2, band interpolation and search for valleys (5 atoms, 6 bands, 231 irreducible k-points): 3 s on 4 vCPUs (AMD EPYC).", "Together these used 13 vCPU-minutes."]}}